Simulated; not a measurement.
{"property": "capture of carriers at a defect's level", "host": "crystalline InGaZnO₄, with Ga and Zn ordered in rows", "formula": "InGaZnO4", "space_group": "P2/m", "defect": "Si on a site of Ga next to a vacancy of Ga", "symbol": "Si_Ga–v_Ga", "level": "(-1/-2)", "series": ["Capture at the levels of Si_Ga–v_Ga in crystalline InGaZnO₄, with Ga and Zn ordered in rows", "Capture at the (-1/-2) level of Si_Ga in crystalline InGaZnO₄, with Ga and Zn ordered in rows, alone and with a neighbouring defect", "Capture at the (-1/-2) level of v_Ga in crystalline InGaZnO₄, with Ga and Zn ordered in rows, alone and with a neighbouring defect"], "method": "Every value is calculated by DFT, and not measured, in our plane-wave PAW DFT code. Each is under its method's name: the screened hybrid HSE06; DD-r²SCAN, which is r²SCAN with a share of 1/ε∞ = 0.247 of unscreened exact exchange; the middle-range hybrid HISS; or plain r²SCAN, whose gap is too narrow. The cell has 168 sites, on r²SCAN's lattice, with one mean-value k-point and smooth cutoffs centred on 510 eV (HSE06 and HISS) and 540 eV (DD-r²SCAN and r²SCAN). Each charge's start came from a search of many sites, shapes and spins in r²SCAN and HSE06, on an earlier build. HSE06 relaxed those starts. To find two states that a downhill path joins, one charge's structure is then given the other charge and relaxed. Each method relaxed both states at those spins, and followed each along the line through the minima, with closed shells kept unpolarised. Lower electronic states were searched for at both minima's structures, and not at the other points. The points take a looser SCF tolerance than the default, which moved a test's energy by under 0.2 meV. Where the carrier leaves its orbital on the defect, the difference of the two curves is extended as a straight line. Levels have Kumagai and Oba's correction (Phys. Rev. B 89, 195205), and count from that method's own band edges. The ions beyond the cell are added, as a second vibration that a point charge displaces, to the relaxation energies, Huang–Rhys factors, light, barriers and cross-sections. Cross-sections follow Alkauskas, Yan and Van de Walle (Phys. Rev. B 90, 075202), on each method's anharmonic curves. All take HSE06's electron–phonon coupling with the bands within 26 meV of the edge, uncorrected for the cell's charge, and a point charge's Sommerfeld factor at HSE06's harmonic mean mass. That analysis is by our own code. There is no spin–orbit coupling, dispersion term, vibrational entropy or narrowing of the gap by vibrations.", "lab_check": {"result": "This kind missed most of the marks that were set before it was compared with measurements. Only its levels passed. The figures are HSE06's, mostly for Si, Ge and GaN, and no gate oxide or silicon nitride was checked.", "levels": "Passed in HSE06 and DD-r²SCAN, and missed in the other two. 55 of 57 were found, and missed by 0.13 eV on average (10% of the gap), and by up to 0.67. DD-r²SCAN's missed by 0.13, HISS's by 0.18 and r²SCAN's by 0.28. Differences within a host missed by 0.14 eV, which is 90% of their mean size, though those over 0.2 eV had the right sign in 93% of pairs. The only three in oxides (Ga₂O₃ and ZnO) were all about 0.4 eV too shallow (34 to 71% of their depth). HSE06's gaps of GaN and AlN are 8% too narrow, and the other hybrids' 5 to 16% too wide. Oxides' gaps may be further off.", "relaxation_energies": "Missed. 20 were too large by 0.17 eV on average (53% of the measured mean), as an offset and not a factor, and the other hybrids' were larger still. In GaN about 0.07 eV of that comes from how the measured ones are defined. Changes within a host were good to 28%, and those over 0.1 eV had the right sign in 96% of pairs. Ten phonon energies were 37% too low, largely as they leave out the ions beyond the cell.", "light": "Missed. All 16 energies were too low, by 0.45 eV on average (17%; DD-r²SCAN's missed by 12% and HISS's by 11%) and by up to 1.3 in ZnO, though changes over 0.2 eV within a host all had the right sign. Ten widths in GaN were within 11% on average, but their order was unreliable.", "cross_sections": "Missed badly. 30 of 44 got a value. The 16 that release under three times their relaxation energy were off by a median factor of 10, and by up to 10⁵. The other 14 were off by a median factor of about 6,000, and by up to 10¹⁰ or more, nearly all too low, as were all 7 at attractive centres.", "barriers": "Missed. The cross-sections' own had a value for only 11, which missed by 0.02 eV on average, or as much as their size. Of the 16 classical barriers on the curves, 8 were under 0.1 eV, and the rest were 0.12 to 2.3 eV. So a high barrier or a small cross-section here doesn't show that the real capture is slow."}, "known_error": "A random sample, of 69 levels of 25 defects, was repeated in HSE06 in a cell about twice as large, at one k-point. In gaps over 2 eV the levels moved by 0.3% of the gap on average, the relaxation energies by 1.5% of their mean and the barriers by 5% of theirs. In narrower gaps those were 1.3%, 7% and 27%, the last mostly in a few cases. Cross-sections typically moved under twofold, but at worst by over 10⁵ (in Ge). By the later, fuller set of those repeats, about one in nine distances between the minima, and one in seven Huang–Rhys factors, moved by 10% or more. Searching 26 crossings in all coordinates changed their barriers by about 20% of their mean, and lowered 5 by over 0.1 eV. In a small cell, VASP's HSE06 repeated 172 sums of the two relaxation energies to 0.3% of their mean in the wider gaps, and to 0.5% in the narrower. In one more it ended in another electronic state, and was 55% higher. A barrier that rests on an extended curve is rough. Searching 61 defects again, with three times the random moves, found a lower state at 7 of their 183 stable charges (4%).", "definitions": "Q is the mass-weighted distance along the straight line from the higher charge's minimum (x = 0) to the lower's (x = 1). A charge's relaxation energy is its energy at the other's structure above its own minimum. Its phonon energy is from the cell's curvature along Q about that minimum, and its Huang–Rhys factor counts the phonons in its relaxation. A barrier on the curves is the least classical energy at which the two states meet, with the carrier at its band's edge. Tunnelling or a crossing off the line can make a real activation energy far lower, and a repulsive centre's field adds to it. Marcus's is (released − λ)²/4λ, for the mean relaxation energy λ, where the two are within twofold. A capture is inverted if it releases more than the final charge's relaxation energy. Light's energies are vertical ones, between the level and that band's edge. They're given where they lie in the gap and both charges keep the carrier on the defect, and don't show that it glows. A width is at half height, for a Gaussian. It takes one vibration along the line for all those in the cell, and so is narrower than they would give wherever soft and stiff ones both take part. A cross-section is for direct capture by many phonons alone, into one final structure, and is the coefficient over √(3kT/m), with the density-of-states mass. It leaves out capture through excited or hydrogen-like states, other vibrations, Auger capture and light, so a real one can be far larger. The carrier is taken to be in its band, though many oxides trap holes by themselves. A host's atom between the sites, with an empty site beside it, has sometimes just swung aside by about 1 Å, with its bonds whole. A small v is a vacancy.", "notes_with_values_in_HSE06_unless_they_name_another_method": ["Some of these results are doubtful; see the notes after them."], "band_gap_eV": {"HSE06": 3.02, "DD-r²SCAN": 4.08, "HISS": 4.04, "r²SCAN": 1.79}, "level_above_valence_band_eV": {"HSE06": 1.36, "DD-r²SCAN": 2.02, "HISS": 1.91, "r²SCAN": 0.75}, "distance_between_the_minima_u½Å": {"HSE06": 3.14, "DD-r²SCAN": 3.6, "HISS": 3.8, "r²SCAN": 1.53}, "longest_move_of_an_atom_Å": {"HSE06": 0.18, "DD-r²SCAN": 0.21, "HISS": 0.22, "r²SCAN": 0.08}, "part_of_each_relaxation_energy_from_ions_beyond_the_cell_eV": 0.26, "states": [{"charge": -1, "net_spin_μB": 1, "structure_in_HSE06": "One Si lies on a 5-fold site of Ga, with 4 O at 1.60 to 1.68 Å. A 5-fold site of Ga is empty, 3.40 Å from the Si.", "relaxation_energy_eV": {"HSE06": 0.78, "DD-r²SCAN": 1.02, "HISS": 1.16, "r²SCAN": 0.43}, "phonon_energy_meV": {"HSE06": 23, "DD-r²SCAN": 23, "HISS": 23, "r²SCAN": 26}, "Huang_Rhys_factor": {"HSE06": 26.0, "DD-r²SCAN": 37.0, "HISS": 42.0, "r²SCAN": 11.0}}, {"charge": -2, "net_spin_μB": 0, "structure_in_HSE06": "One Si lies on a 5-fold site of Ga, with 4 O at 1.60 to 1.68 Å. A 5-fold site of Ga is empty, 3.40 Å from the Si. Of the host's other atoms, these have drawn together: In–O from 3.38 to 2.49 Å.", "relaxation_energy_eV": {"HSE06": 1.14, "DD-r²SCAN": 1.32, "HISS": 1.42, "r²SCAN": 0.51}, "phonon_energy_meV": {"HSE06": 29, "DD-r²SCAN": 28, "HISS": 28, "r²SCAN": 30}, "Huang_Rhys_factor": {"HSE06": 34.0, "DD-r²SCAN": 41.0, "HISS": 45.0, "r²SCAN": 12.0}}], "electron_capture": {"reaction": "Si_Ga–v_Ga(-1) + e⁻ → Si_Ga–v_Ga(-2)", "centre": "repulsive", "energy_released_eV": {"HSE06": 1.66, "DD-r²SCAN": 2.06, "HISS": 2.14, "r²SCAN": 1.04}, "barrier_on_the_curves_eV": {"HSE06": 0.05, "HISS": 0.09}, "Marcus's_barrier_eV": {"HSE06": 0.13, "DD-r²SCAN": 0.17, "HISS": 0.14, "r²SCAN": 0.17}, "emitted_light_eV": {"HSE06": 0.52, "DD-r²SCAN": 0.74, "HISS": 0.72, "r²SCAN": 0.53}, "its_width_at_0_K_eV": {"DD-r²SCAN": 0.5, "HISS": 0.51, "r²SCAN": 0.38}, "absorbed_light_that_frees_the_carrier_eV": {"HSE06": 2.44, "DD-r²SCAN": 3.08, "HISS": 3.3, "r²SCAN": 1.47}, "direct_multiphonon_cross_section_at_300_K_cm²": {"HSE06": 5.6e-18, "DD-r²SCAN": 1.8e-18, "HISS": 2.4e-18, "r²SCAN": 5.6e-19}, "its_range_among_the_hybrids_in_decades": 0.5, "in_HSE06": {"coupling_eV_per_u½Å": 0.0065, "coupling_taken_at": "Si_Ga–v_Ga(-2)", "Sommerfeld_factor_at_300_K": 0.041, "coefficient_at_300_K_cm³_per_s": 1.3e-10, "cross_section_cm²": {"150 K": 1.3e-18, "450 K": 1.1e-17}, "its_activation_energy_near_300_K_eV": 0.05}}, "hole_capture": {"reaction": "Si_Ga–v_Ga(-2) + h⁺ → Si_Ga–v_Ga(-1)", "centre": "attractive", "energy_released_eV": {"HSE06": 1.36, "DD-r²SCAN": 2.02, "HISS": 1.91, "r²SCAN": 0.75}, "barrier_rests_on_an_extended_curve_in": "HSE06, DD-r²SCAN, HISS and r²SCAN", "barrier_on_the_curves_eV": {"DD-r²SCAN": "0.3 to 0.4, by where the extension begins", "r²SCAN": 0.07}, "Marcus's_barrier_eV": {"HSE06": 0.04, "DD-r²SCAN": 0.15, "HISS": 0.07, "r²SCAN": 0.04}, "emitted_light_eV": {"HSE06": 0.58, "DD-r²SCAN": 1.0, "HISS": 0.75, "r²SCAN": 0.32}, "its_width_at_0_K_eV": {"HSE06": 0.36, "DD-r²SCAN": 0.39, "HISS": 0.41}, "absorbed_light_that_frees_the_carrier_eV": {"HSE06": 2.5, "DD-r²SCAN": 3.34, "HISS": 3.33, "r²SCAN": 1.26}, "doubts_on_the_cross_section": "With the coupling at Si_Ga–v_Ga(-2) instead, HSE06 gives 1.5e-15 cm². A value over 2.1e-14 cm² passes what s-wave scattering allows at 300 K, so it only shows that the capture is very fast.", "direct_multiphonon_cross_section_at_300_K_cm²": {"HSE06": 1.7e-14, "HISS": 9.9e-15, "r²SCAN": 7.5e-14}, "its_range_among_the_hybrids_in_decades": 0.2, "in_HSE06": {"coupling_eV_per_u½Å": 0.026, "coupling_taken_at": "Si_Ga–v_Ga(-1)", "Sommerfeld_factor_at_300_K": 35.0, "coefficient_at_300_K_cm³_per_s": 1.4e-07, "cross_section_cm²": {"150 K": 1.8e-14, "450 K": 2.2e-14}, "its_activation_energy_near_300_K_eV": 0.01}}, "agreement_between_methods": {"the_level_lies": {"in the gap's lower half": "HSE06, DD-r²SCAN, HISS and r²SCAN"}, "the_lower_barrier_on_the_curves_is": {"the electron's": "HSE06 and HISS", "neither, within 0.05 eV or both too high": "r²SCAN"}, "the_electron's_capture_is": {"inverted": "HSE06, DD-r²SCAN, HISS and r²SCAN"}, "the_hole's_capture_is": {"inverted": "HSE06, DD-r²SCAN, HISS and r²SCAN"}, "range_of_λ_among_the_hybrids_as_percent_of_its_mean": 29}, "atoms_in_HSE06": {"orbital_that_takes_the_carrier": "By Löwdin's projections at x = 0.5 and one k-point, which can make like atoms differ, it has 62% on O5 (mostly p), 9% on O10 (mostly p) and 5% on Zn1 (mostly d), and 4% on the half of the atoms that is furthest from the defect.", "bonds_and_near_distances_that_change_most_Å_from_-1_to_-2": ["Zn1–O5 2.253 → 1.997", "In1–O8 2.711 → 2.492", "O5–O7 3.191 → 3.330", "Zn1–O11 1.993 → 2.107", "Ga1–O10 2.167 → 2.276", "Zn2–O5 1.988 → 1.885", "O8–O7 4.707 → 4.804", "O5–Ga1 1.888 → 1.794", "O6–O5 3.559 → 3.631"], "shortest_distances_between_a_vacancy's_neighbours_Å": ["O–O 2.92 → 2.96 (2.61 in the perfect crystal)", "O–O 3.11 → 3.17 (2.72 in the perfect crystal)", "O–O 3.19 → 3.33 (2.85 in the perfect crystal)", "O–O 3.30 → 3.36 (2.72 in the perfect crystal)", "O–O 3.36 → 3.37 (2.91 in the perfect crystal)", "O–O 3.40 → 3.39 (2.85 in the perfect crystal)"], "columns": "atom | place at x = 0, in Å from the defect's middle | move to x = 1, in Å | moments at x = 0 and 1, in μB | Bader charges likewise", "nearest_atoms": ["Si1 | -0.87 1.45 0.14 | 0.00 0.00 0.00 | 0.00 0.00 | 3.29 3.29", "O1 | -1.07 -0.03 -0.42 | 0.00 0.00 0.00 | 0.00 0.00 | -1.54 -1.54", "O2 | 0.53 2.23 -0.25 | 0.00 0.00 0.01 | 0.00 0.00 | -1.54 -1.54", "O3 | -0.85 1.40 1.81 | -0.01 0.00 0.00 | 0.00 0.00 | -1.52 -1.52", "O4 | -2.23 2.37 -0.23 | 0.00 0.00 -0.01 | 0.00 0.00 | -1.52 -1.52", "O5 | 0.93 -3.54 -0.43 | -0.03 -0.07 -0.09 | 0.76 0.00 | -0.81 -1.31", "O6 | 2.65 -0.43 -0.60 | 0.01 0.00 -0.02 | 0.00 0.00 | -1.30 -1.30", "O7 | 0.82 -1.48 2.00 | 0.00 0.03 0.01 | 0.02 0.00 | -1.26 -1.26", "O8 | 0.88 -1.42 -2.70 | 0.01 0.02 -0.09 | 0.01 0.00 | -1.32 -1.33", "O9 | -0.75 1.52 -2.65 | 0.00 0.00 0.03 | 0.00 0.00 | -1.34 -1.34", "Zn1 | 0.83 -3.33 -2.68 | 0.02 -0.01 0.17 | 0.03 0.00 | 1.37 1.36", "Zn2 | -0.85 -4.34 -0.04 | 0.06 0.04 -0.01 | 0.01 0.00 | 1.36 1.35", "Ga1 | 2.60 -4.36 -0.12 | -0.09 0.04 -0.03 | 0.01 0.00 | 1.99 1.97", "O10 | 2.52 -4.31 -2.28 | 0.11 -0.04 -0.14 | 0.07 0.00 | -1.30 -1.35", "O11 | 0.81 -3.46 -4.67 | 0.00 -0.02 0.06 | 0.01 0.00 | -1.30 -1.30", "In1 | 0.86 -1.44 -5.42 | 0.01 -0.01 0.13 | 0.00 0.00 | 1.98 1.98"]}, "curves_in_HSE06": {"columns": "x | Q in u½Å | the cell's energy in eV above its own minimum, of Si_Ga–v_Ga(-1) | of Si_Ga–v_Ga(-2). Brackets mark a point that the curve leaves out, as one charge's electrons are changing their state there or before it, and a dash one that wasn't obtained.", "points": ["-2.01 | -6.31 | 2.602 | (6.183)", "-1.48 | -4.64 | 1.401 | 4.520", "-0.97 | -3.05 | 0.603 | 3.060", "-0.48 | -1.52 | 0.147 | 1.831", "0.00 | 0.00 | 0.000 | 0.880", "0.25 | 0.79 | 0.038 | 0.510", "0.50 | 1.57 | 0.147 | 0.234", "0.75 | 2.36 | 0.316 | 0.060", "1.00 | 3.14 | 0.521 | 0.000", "1.38 | 4.35 | (0.873) | 0.156", "1.74 | 5.48 | – | 0.623", "2.09 | 6.57 | – | 1.429", "2.43 | 7.64 | – | 2.638"]}, "host_crystal": {"primitive_cell_Å": ["6.6346 0.0248 0.0275", "-1.6479 2.8543 0.0000", "1.6985 0.9806 8.6074"], "supercell_matrix": [[-2, -3, 1], [0, 3, -1], [-1, -3, -1]], "nearest_image_Å": 13.2, "means_over_directions_in_r²SCAN": {"optical_permittivity": 4.05, "static_permittivity": 11.9, "mean_longitudinal_optical_phonon_meV": 70}, "masses_of_one_band_and_valley_in_HSE06": {"electron": {"density_of_states": 0.25, "harmonic_mean": 0.25}, "hole": {"density_of_states": 2.1, "harmonic_mean": 1.7}}}, "notes_on_the_results": {"notes_with_values_in_HSE06_unless_they_name_another_method": ["This Si_Ga–v_Ga(-1) lies 0.03 eV above the lowest that was found at that charge. The level between the two charges' lowest states is at 1.39 eV from the valence band's edge.", "Si_Ga–v_Ga(-1) is never the lowest charge (a negative U), by at least 0.04 eV: +1 and -2 are equal at 1.43 eV from the valence band's edge."]}, "run_times": ["HSE06 relaxation and search for lower electronic states in our DFT code, 3 runs (167 atoms): 22 to 50 s each on one H100.", "HSE06 in our DFT code: both charges' relaxations, the points of both curves, and the searches for lower electronic states (167 atoms): 221 s on one H100.", "HSE06 relaxation of the perfect supercell, and band edges in the primitive cell, in our DFT code (168 atoms): 20 s on one H200.", "HSE06 electron–phonon couplings with the band edges in our DFT code (167 atoms): 167 s on one H100.", "DD-r²SCAN in our DFT code: both charges' relaxations, the points of both curves, and the searches for lower electronic states (167 atoms): 340 s on one H100.", "DD-r²SCAN relaxation of the perfect supercell, and band edges in the primitive cell, in our DFT code (168 atoms): 27 s on one H200.", "HISS in our DFT code: both charges' relaxations, the points of both curves, and the searches for lower electronic states (167 atoms): 314 s on one H100.", "HISS relaxation of the perfect supercell, and band edges in the primitive cell, in our DFT code (168 atoms): 41 s on one H200.", "r²SCAN in our DFT code: both charges' relaxations, the points of both curves, and the searches for lower electronic states (167 atoms): 1,219 s on 32 vCPUs (AMD EPYC 9755).", "r²SCAN relaxation of the perfect supercell, and band edges in the primitive cell, in our DFT code (168 atoms): 18 s on 32 vCPUs (AMD EPYC)."]}